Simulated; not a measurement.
{"formula": "CdGa4Sb4Se", "space_group": "R3m", "property": "point defect", "of": {"defect": "interstitial H"}, "method": {"name": "r²SCAN+rVV10 supercell at one k-point, searched from several starting structures in PBEsol, corrected for its size, and set against HSE06's band edges", "program": "VASP 6.6.1, with our DFT code for the band edges and the permittivity, and pydefect 0.10.1 for the correction", "known_error": "Hydrogen's levels were 0.07 eV from measured ones on average in eight semiconductors; formation energies were 0.5 eV off for Schottky and Frenkel pairs, nearly all in halides, and a like calculation of neutral oxygen vacancies was 0.8 eV off."}, "notes": ["H₂ is taken as no richer than at 1000 K and 1 bar, and all else is at 0 K.", "Only its likeliest places were calculated, so a lower one may have been missed. Only the nearest neighbours are listed, so longer bonds may be left out.", "The remaining notes are on the crystal's structure and ground state.", "The ground state's two gaps alone don't show whether spin–orbit coupling has inverted the bands.", "With spin–orbit coupling a gap in r²SCAN+rVV10 is usually too narrow, unless the bands are inverted, so it needn't be nearer the real one than the gap without."], "caution": "Some of these results are doubtful; see the notes after them.", "values": {"host_band_gap_eV": 0.8, "stable_charges": [1, -1], "transition_levels": [{"charges": "+1/-1", "above_valence_band_eV": 0.32, "below_conduction_band_eV": 0.48}], "formation_energy_with_fermi_level_at_valence_band_top_eV": {"+1": 1.62, "-1": 2.25}, "formation_energy_with_fermi_level_in_mid_gap_eV": 1.86, "growth_for_these_energies": {"favours_the_defect": "most", "chemical_potentials_from_elements_at_0_K_eV": {"H": -0.71}, "in_equilibrium_with": ["H₂ gas at 1000 K and 1 bar"]}}, "structure": {"cell": {"a": 4.312, "c": 53.007}, "sites": [["Cd", "3a", 0, 0, 0], ["Ga", "3a", 0, 0, 0.1981], ["Ga", "3a", 0, 0, 0.3986], ["Ga", "3a", 0, 0, 0.5979], ["Ga", "3a", 0, 0, 0.7982], ["Sb", "3a", 0, 0, 0.1481], ["Sb", "3a", 0, 0, 0.5479], ["Sb", "3a", 0, 0, 0.7481], ["Sb", "3a", 0, 0, 0.9478], ["Se", "3a", 0, 0, 0.3526]], "relaxed_in": "r²SCAN+rVV10", "starting_structure": "a calculated one, made by putting other elements into a structure from the Materials Project or the Crystallography Open Database and relaxing it with the learned potential PET-OMat"}, "ground_state": {"method": "r²SCAN+rVV10", "program": "our DFT code", "energy_above_hull_meV_per_atom": 7, "magnetic_order": "none"}, "notes_on_the_results": {"notes": ["Charges from +1 to −1 were calculated, in a supercell of 70 atoms whose images lie 11.4 Å apart. There, at one mean-value k-point, away from Γ, VASP relaxed twelve defect structures with PBEsol, and then, with r²SCAN+rVV10, the best at each charge that the defect held. A relaxation stops, often at its first step in the second functional, once it is predicted to gain under 4 meV more in the first or 8 meV in the second, and that gain is counted. One that runs out of steps may have up to 50 meV left. The size correction (after Kumagai and Oba) uses a static permittivity of 13.3, from our DFT code's perturbation theory with r²SCAN. That functional gives this crystal a direct gap of only 0.47 eV, so the permittivity is a rough one, from a coarse k-mesh that avoids the points of high symmetry.", "Aligned by the mean electrostatic potential, HSE06's valence-band top lies 0.13 eV below r²SCAN+rVV10's, and its conduction-band bottom 0.22 eV above r²SCAN+rVV10's, whose gap is 0.44 eV with the supercell's settings. These values leave out spin–orbit coupling, which narrows the ground state's gap by 0.21 eV. Unless it is said below, a deep level stays put while those edges move, so its depth changes by that edge's shift.", "The level (+1/−1) takes more than one electron at once (negative U), and there the charge 0 lies 0.29 eV higher by a hydrogen-like estimate.", "At a charge of +1, it has 1 Ga at 1.75 Å and 1 Sb at 1.76 Å. At a charge of −1, it has 1 Ga at 1.58 Å, and one Ga atom has moved 1.0 Å towards it.", "The remaining notes are on the crystal's structure and ground state.", "In r²SCAN+rVV10, a gap as narrow as this crystal's is often half the real one, or less."]}, "run_times": {"this_property": ["Our DFT code, r²SCAN single point, 2 runs (10 atoms): 5 s (49 k-points) and 10 s (169 k-points) on 4 vCPUs (AMD EPYC 9R45).", "Our DFT code, r²SCAN single point with band energies, 2 runs (10 atoms, 100 k-points): 11 s (bands at 20 k-points) and 19 s (bands at 55 k-points) on 4 vCPUs.", "Our DFT code, HSE06 single point with band energies (10 atoms, 64 k-points, bands at 3 k-points): 2.7 min on 16 vCPUs (AMD EPYC).", "Our DFT code, r²SCAN single point with band energies (10 atoms, 100 k-points, bands at 4 k-points): 11 s on 4 vCPUs (AMD EPYC).", "Our DFT code, r²SCAN DFPT permittivity and Born charges with their ground state (10 atoms, 25 k-points): 5.5 min on 4 vCPUs (AMD EPYC).", "Our DFT code, r²SCAN DFPT Γ-point phonons with their ground state (10 atoms, 25 k-points): 6.0 min on 16 vCPUs (AMD EPYC).", "pydefect, finite-size charge corrections, 12 runs: 3 to 4 s each on 4 vCPUs (AMD EPYC), summing to 37 s.", "Its runs, timed or not, include those on the perfect crystal, and any on an element, but not those behind its hull of competing phases."]}}